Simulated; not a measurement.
{"formula": "RbMnBr3", "space_group": "P6_3/mmc", "property": "electronic permittivity and Born charges", "method": {"name": "HSE06 perturbation theory, with the ions held, on the structure from r²SCAN+U+rVV10 (U = 1.7 eV on Mn), in its magnetic order and averaged over that order's domains", "program": "dft", "known_error": "In our tests of HSE06 on 15 magnetic insulators, beside four in which it gave no value or didn't finish, the electronic permittivity was typically 6% from the measured one, and no crystal's mean error was much over 10%, except in two compounds of Eu, whose values were 20 and 51% too high."}, "notes": ["The indices and the reflectance, at normal incidence, hold well below the gap and above the vibrations, and the polarisability is by Clausius and Mossotti's relation. A single permittivity is a mean over directions, and the single index and the reflectance follow from the mean electronic permittivity. The principal indices are listed lowest first, and the birefringence is their spread.", "Tensors have x along a and y in the plane of a and b, and a Born tensor is that of the atom at its site's listed position, with a row for each direction of the field.", "The structure's stability wasn't tested in HSE06.", "The remaining notes are on the crystal's structure and ground state.", "In our tests on five chlorides and bromides, the gap in r²SCAN with a U was up to 1.5 eV too narrow.", "r²SCAN+U+rVV10 can choose the wrong magnetic order, or give one to a crystal that really has none."], "caution": "Some of these results are doubtful; see the notes after them.", "structure": {"cell": {"a": 7.427, "c": 6.399}, "sites": [["Rb", "2c", "1/3", "2/3", 0.25], ["Mn", "2a", 0, 0, 0], ["Br", "6h", 0.8331, 0.6662, 0.25]], "relaxed_in": "r²SCAN+U+rVV10 (U = 1.7 eV on Mn)", "starting_structure": "a calculated one from the Materials Project"}, "values": {"electronic_permittivity": 3.18, "refractive_index": 1.78, "principal_refractive_indices": [1.767, 1.767, 1.816], "birefringence": 0.049, "reflectance_below_the_gap": 0.079, "electronic_polarisability_Å3_per_formula_unit": 15.4, "electronic_permittivity_tensor": [[3.12, 0, 0], [0, 3.12, 0], [0, 0, 3.3]], "born_charges_e": [{"site": "Rb", "mean": 1.37, "tensor": [[1.4, 0, 0], [0, 1.4, 0], [0, 0, 1.29]]}, {"site": "Mn", "mean": 2.18, "tensor": [[1.91, 0, 0], [0, 1.91, 0], [0, 0, 2.72]]}, {"site": "Br", "mean": -1.18, "tensor": [[-0.76, 0, 0], [0, -1.44, 0], [0, 0, -1.34]]}]}, "ground_state": {"method": "r²SCAN+U+rVV10", "program": "dft", "energy_above_hull_meV_per_atom": 0, "magnetic_order": "antiferromagnetic"}, "notes_on_the_results": {"notes": ["Those differ slightly, which adds to the error of any difference between the runs, and can by itself fail a check.", "The field's k-mesh was a little too coarse. So HSE06's response is corrected by half of the change that PBEsol+U shows from that mesh to a converged one, since HSE06's electronic permittivity changed by about that share in our tests. Uncorrected, the mean electronic permittivity is 3.13."]}, "run_times": {"this_property": ["HSE06 single point (20 atoms, 4 k-points, spin-polarised): 20 s on 16 vCPUs (Intel Xeon).", "HSE06 DFPT permittivity and Born charges with their ground state (20 atoms, 4 k-points, spin-polarised): 10 min on 32 vCPUs (Intel Xeon).", "PBEsol+U single point (20 atoms, 18 k-points, spin-polarised): 12 s on 4 vCPUs (AMD EPYC).", "PBEsol+U single point (20 atoms, 64 k-points, spin-polarised): 12 s on 16 vCPUs (Intel Xeon).", "PBEsol+U single point with band energies, 2 runs (20 atoms, 64 k-points, spin-polarised): 18 s (bands at 11 k-points) and 32 s (bands at 49 k-points) on 16 vCPUs (Intel Xeon).", "PBEsol+U DFPT permittivity and Born charges with their ground state (20 atoms, 4 k-points, spin-polarised): 46 s on 16 vCPUs (Intel Xeon).", "PBEsol+U DFPT permittivity and Born charges with their ground state (20 atoms, 18 k-points, further k-points of its own for the field's response, spin-polarised): 51 s on 16 vCPUs (Intel Xeon).", "Together these used 6.3 vCPU-hours."]}}